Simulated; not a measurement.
{"film": "amorphous In–Ga–Zn oxide (In:Ga:Zn = 1:3:2)", "defect": "one added H", "method": "Plane-wave PAW DFT in VASP 6.6.1, with the potentials In_d, Ga_d_GW, Zn, O and H, at 450 eV, in a periodic amorphous cell of about 72 metal atoms, made self-consistent at the one k-point (¼, ¼, ¼). Each run begins with a rough one in PBEsol, which in a charged cell gives a BRMIX warning, as it starts from neutral atoms. Every run is a single point at a structure that r²SCAN relaxed in our DFT code, in a cell that a learned potential had quenched. A defect's structure is a minimum from a search about one site. It needn't be the lowest there, nor its charge the stable one. The cell has one defect for about 100 O, and a uniform background cancels any charge. Its O are matched to the perfect film's by the least movement, which also names any vacant site, and a distance from the defect is from the nearest of that site and its H. The O K edge is the absorption of X-rays by one O's 1s electron, in the dipole approximation, as the mean of three polarisations. The cell is made self-consistent, without spin, with a whole 1s electron or half of one taken from that O and from the cell, in the meta-GGA r²SCAN or LAK. With that density held, the empty levels are found at four special k-points. A line's energy is its level, plus the cost in total energy of the whole hole in the same functional, plus one constant for each method, which puts crystalline ZnO's highest peak at 537.6 eV, the median of seven published spectra, which span 1.1 eV. Lines are Gaussians, 1 eV wide at half height, and there are no vibrations or excitations of a second electron. Everything is for 528 to 548 eV. The edge is where the cross-section first reaches 0.25 Mb, the mean energy is weighted by it, and a peak is a maximum that stands out by 3% of the highest. An initial-state shift is the depth of r²SCAN's 1s level with no hole, less the mean in the perfect cell. For that, the levels of the half of the atoms that lie furthest from the defect are aligned with the perfect cell's. The O is the hydroxyl's, or at a vacancy the one within 4 Å whose level the vacancy changes most, up or down. It's compared with the O at the same site of the perfect film. A film's spectrum would be the mean over all its O. The initial-state shifts aren't corrected for the charged defect's periodic images or background. In, Ga and Zn count as bonded to O within 2.65, 2.35 and 2.5 Å, and to H within 2.45, 2.2 and 2.25, and H to O within 1.3.", "film's_making": "The film is modelled by 8 cubic, periodic and stoichiometric cells of 168 atoms, with no surface and no hydrogen of their own. A learned potential cooled each from a melt, at 10 K/ps from 1,900 to 700 K, at no pressure. r²SCAN relaxed the cells to zero pressure, though a cube keeps a shear stress of about 1 GPa, and aged them: it put a vacancy (neutral, and +2) or a proton at each O, or a hydride beside each metal atom, relaxed, undid that and relaxed again, and kept any form that was over 0.04 eV lower with no O–O or metal–metal bond. A wider search can still find lower ones. A sputtered or ALD film isn't made so, and its structure may differ.", "known_errors": "At three sites in r²SCAN with a whole hole, a 3×3×3 mesh in place of the four k-points changed the cross-section by 1% on average, and moved the edge and peaks by at most 0.1 eV, though a faint peak can come or go. No larger cell was tried, and no second code has repeated a spectrum.", "lab_check": "Six measured peaks of crystalline β-Ga₂O₃, In₂O₃ and Mg(OH)₂ were compared with our nearest ones. On the scale that we had fixed beforehand, from the highest peaks of ZnO and MgO, r²SCAN's with a whole hole were 1.0 eV off on average, or 30% of the peaks' spacing, which misses our bar of 15%. That matched different peaks of MgO, so after seeing the spectra we set the scale here on ZnO alone. On it the miss is 0.5 eV (15%) with a whole hole in either functional, which is no fresh test. Half a hole does as well on the oxides, but gives no separate first peak in the hydroxide. The heights weren't checked, and we found no measured spectrum of a film like these or of a defect.", "series": "O K edges: added H atoms in amorphous In–Ga–Zn oxide (In:Ga:Zn = 1:3:2)", "cell": {"name": "cell 3, site 119", "atoms_with_no_defect": "In12 Ga36 Zn24 O96", "side_Å": 12.78, "film's_density_g/cm³": 5.48}, "charge": "+1", "hydrogen_is": "a hydroxyl", "atoms_within_4_Å_of_the_defect_or_described_below,_by_their_numbers_in_this_cell,_xyz_in_Å": "H 168: 0.00 0.00 0.00; O 113: 0.81 -0.04 -0.57; O 147: -1.54 0.56 0.71; O 93: 0.55 -1.73 1.47; Ga 46: 1.34 1.91 -0.29; Zn 71: -1.46 -1.02 1.87; In 10: 0.08 -1.77 -1.88; O 143: 1.09 1.79 1.58; O 137: -1.85 -0.79 -1.85; Ga 14: -2.55 0.63 -0.79; Zn 66: -0.88 1.90 1.95; In 1: 2.39 -1.56 0.25; O 119: -0.09 2.77 -1.09; In 0: 1.42 -0.04 2.79; O 83: -2.08 -2.53 0.90; O 86: -0.67 0.06 3.37; O 151: 2.56 1.54 -1.79; O 141: 1.88 -2.79 -1.36; O 139: 3.22 -0.50 1.82; Zn 69: -0.53 2.35 -2.86; O 76: 0.91 -0.93 -3.59; O 107: -2.84 2.38 -1.25; O 152: -1.03 -3.54 -1.48", "O": "atom 113", "is": "a hydroxyl's O", "neighbours_(and_how_many_O_each_metal_has)": "Ga at 2.05 Å (5 O), In at 2.28 Å (5 O), In at 2.34 Å (6 O); H at 0.991 Å", "from_the_defect_Å": 0.99, "in_the_perfect_film": "Ga at 1.84 Å (4 O), In at 2.09 Å (5 O), In at 2.16 Å (6 O)", "moved_from_there_Å": 0.22, "initial-state_shift_in_r²SCAN_eV": 0.88, "of_which_the_change_from_the_perfect_film_eV": 1.36, "absorption_in_the_perfect_film": {"cross-section_in_Mb_at_every_0.5_eV_from_528_eV": {"r²SCAN, whole hole": "0.00 0.00 0.00 0.00 0.00 0.01 0.04 0.14 0.36 0.63 0.81 0.76 0.64 0.67 0.77 0.76 0.72 0.76 0.81 0.80 0.75 0.79 0.82 0.74 0.60 0.47 0.42 0.47 0.49 0.42 0.36 0.34 0.37 0.38 0.35 0.33 0.33 0.35 0.35 0.34 0.34", "r²SCAN, half a hole": "0.00 0.00 0.00 0.00 0.01 0.03 0.08 0.19 0.37 0.60 0.72 0.65 0.63 0.73 0.80 0.77 0.75 0.82 0.89 0.87 0.91 0.99 1.04 1.02 0.82 0.63 0.60 0.62 0.58 0.50 0.45 0.46 0.46 0.42 0.39 0.39 0.41 0.41 0.41 0.40 0.38", "LAK, whole hole": "0.00 0.00 0.00 0.00 0.00 0.01 0.04 0.15 0.36 0.62 0.79 0.73 0.63 0.67 0.77 0.74 0.70 0.75 0.77 0.75 0.71 0.76 0.80 0.72 0.59 0.46 0.41 0.46 0.48 0.42 0.36 0.34 0.37 0.38 0.35 0.32 0.33 0.35 0.34 0.33 0.33"}, "peaks_in_eV_(and_Mb)": {"r²SCAN, whole hole": "533.1 (0.81), 535.2 (0.78), 537.2 (0.81), 538.9 (0.83), 541.8 (0.49), 544.3 (0.38)", "r²SCAN, half a hole": "533.0 (0.72), 535.0 (0.80), 539.2 (1.05)", "LAK, whole hole": "533.1 (0.79), 535.1 (0.78), 537.0 (0.77), 538.9 (0.80), 541.9 (0.48), 544.4 (0.38)"}, "edge_eV": {"r²SCAN, whole hole": 531.78, "r²SCAN, half a hole": 531.69, "LAK, whole hole": 531.77}, "mean_energy_eV": {"r²SCAN, whole hole": 538.63, "r²SCAN, half a hole": 538.93, "LAK, whole hole": 538.62}}, "absorption_with_the_defect": {"cross-section_in_Mb_at_every_0.5_eV_from_528_eV": {"r²SCAN, whole hole": "0.00 0.00 0.00 0.00 0.00 0.00 0.00 0.00 0.00 0.02 0.10 0.31 0.56 0.74 0.78 0.78 0.95 1.14 1.02 0.91 1.00 1.11 1.19 1.03 0.82 0.69 0.68 0.76 0.70 0.55 0.52 0.49 0.40 0.34 0.34 0.33 0.30 0.28 0.27 0.29 0.30", "r²SCAN, half a hole": "0.00 0.00 0.00 0.00 0.00 0.00 0.00 0.00 0.02 0.06 0.15 0.32 0.53 0.66 0.66 0.69 0.80 0.83 0.75 0.71 0.75 0.96 1.16 1.31 1.32 1.07 1.03 1.07 0.90 0.86 0.89 0.74 0.54 0.47 0.45 0.41 0.37 0.33 0.35 0.37 0.36", "LAK, whole hole": "0.00 0.00 0.00 0.00 0.00 0.00 0.00 0.00 0.00 0.02 0.08 0.26 0.51 0.71 0.77 0.77 0.94 1.18 1.08 0.90 0.97 1.09 1.16 1.01 0.79 0.67 0.62 0.71 0.73 0.58 0.51 0.49 0.42 0.35 0.33 0.33 0.30 0.28 0.27 0.28 0.30"}, "peaks_in_eV_(and_Mb)": {"r²SCAN, whole hole": "536.5 (1.15), 538.9 (1.19), 541.6 (0.77)", "r²SCAN, half a hole": "536.3 (0.84), 539.8 (1.36), 541.3 (1.08), 542.9 (0.90)", "LAK, whole hole": "536.6 (1.19), 538.9 (1.16), 541.8 (0.74)"}, "edge_eV": {"r²SCAN, whole hole": 533.39, "r²SCAN, half a hole": 533.31, "LAK, whole hole": 533.49}, "mean_energy_eV": {"r²SCAN, whole hole": 539.36, "r²SCAN, half a hole": 540.02, "LAK, whole hole": 539.4}}, "change_from_the_perfect_film_eV": {"edge": {"r²SCAN, whole hole": 1.61, "r²SCAN, half a hole": 1.62, "LAK, whole hole": 1.72}, "mean energy": {"r²SCAN, whole hole": 0.73, "r²SCAN, half a hole": 1.1, "LAK, whole hole": 0.78}}, "run_times": ["r²SCAN ground state, with core levels and field gradients, in VASP, 2 runs (168 to 169 atoms): 757 to 935 s each on 16 vCPUs (AMD EPYC).", "r²SCAN single point with a core hole, and its absorption at that density, in VASP, 2 runs (168 to 169 atoms): 1,926 to 2,522 s each on 16 vCPUs (AMD EPYC).", "r²SCAN single point with half a core hole, and its absorption at that density, in VASP, 2 runs (168 to 169 atoms): 2,285 to 2,869 s each on 16 vCPUs (AMD EPYC, Intel Xeon).", "LAK single point with a core hole, and its absorption at that density, in VASP, 2 runs (168 to 169 atoms): 1,929 to 2,084 s each on 16 vCPUs (Intel Xeon).", "LAK ground state, with core levels and field gradients, in VASP, 2 runs (168 to 169 atoms): 956 to 1,091 s each on 16 vCPUs (AMD EPYC)."]}